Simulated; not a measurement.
{"material": "amorphous SiO₂/largely crystalline HfO₂ with an oxide layer of 75% Sc and 25% Be", "family": "dipole layers between amorphous silica and largely crystalline hafnia", "design": {"dopant": "Be", "codopant": "Sc", "share": 75}, "added_cations_1e14_per_cm2": {"Be": 1.81, "Sc": 5.44}, "method": "Learned potentials made this structure. NEP89 quenched the two films, and PET-MAD relaxed them, and then, with every mass set to 25 u, melted the middle of the stack at 5000 K, held it at 3200 K for 4.5 ps, cooled it to 1400 K in 9 ps and then to 100 K, and relaxed it. r²SCAN at 500 eV (PAW, Γ point, dipole correction) then relaxed it for up to 12 steps, towards 0.12 eV/Å. Atoms tagged 0 stayed where the potentials put them, and those tagged 2 moved as one body. The undoped stacks' and crystalline oxides' values were calculated beforehand in the DFT code, with the same PAW files. A threshold shift is the vacuum step of a blank, which is the same stack with a layer of HfO₂, less this stack's.", "check_against_measurements": "This method missed its check: for six elements, differences between mean shifts were 0.32 V off, where 0.25 was allowed and predicting no change gives 0.44. That supports a large change's direction, and not its size. The other quantities are unchecked. No measured shift was compared for Be. Measured with Sc alone, in other stacks: −0.05 V for a whole film of its oxide, with fixed charge taken out (Adachi et al., ECS Transactions 11(4), 157, 2007).", "limits": "There is no silicon channel, gate metal or fixed charge, and the layer was put at the interface by hand. The potentials have no explicit long-range electrostatics. PET-MAD's energies favour large dipoles more than r²SCAN's do, so it probably exaggerates differences between layers. The slab's free faces can set its gap. The melt's height is fixed by an assumed volume for each oxide, which the added thickness mostly repeats.", "note": "This is one small glass. Its step scatters from glass to glass by 0.6 to 1.2 V, depending on the layer, so only the mean of many is a prediction. A state's shares are as the DFT code divides it among the atoms, and another division would give other shares.", "zero_of_the_shifts": "The blank only adds HfO₂ to HfO₂, which should shift nothing, yet its vacuum step lies 0.26 ± 0.05 V from that of the stack with no layer, for an unknown cause. So the zero of these shifts is unsure by about that much, and those from the blank were mostly more negative than the measured ones. This layer's mean shift is negative from the blank and positive from the stack with no layer, so the calculation doesn't show which way it moves a threshold.", "threshold_shift_of_all_cells_V": {"mean": -0.103, "standard_error": 0.061, "cells": 128, "mean_from_the_stack_with_no_layer": 0.162}, "r2SCAN": {"vacuum_step_hafnia_less_silica_eV": -1.152, "slab_gap_eV": 4.227, "highest_filled_state_shares": {"O": 0.95, "Si": 0.0, "Hf": 0.05, "Be": 0.0, "Sc": 0.0}, "lowest_empty_state_shares": {"O": 0.33, "Si": 0.01, "Hf": 0.16, "Be": 0.01, "Sc": 0.49}, "threshold_shift_V": -0.525, "largest_force_left_eV_per_angstrom": 0.092, "dopants": {"Be": {"effective_coordination_number": 2.98, "oxygen_bond_angstrom": 1.568, "share_of_its_oxygens_on_Si": 0.17, "share_of_its_oxygens_on_Hf": 0.83}, "Sc": {"effective_coordination_number": 4.95, "oxygen_bond_angstrom": 2.085, "share_of_its_oxygens_on_Si": 0.58, "share_of_its_oxygens_on_Hf": 0.58}}, "Si_O_Si_bridges": 40, "oxygens_on_one_Si": 15, "O_O_bonds": 0}, "structure_from_the_learned_potentials": {"cell_angstrom": [10.5, 10.5, 28.0], "elements": "O O O O Si O O Si Si Si O O Si O O O O Si Si O O O O O Si Si O Si O O O O O Si Si Si O Si Si Si Si O O O O O O Si O O O O O O O O O O Si Si Si O O Si O O Si O O O Si O O O Hf O O Hf O O O Hf O O Hf O Hf Hf O O O O Hf Hf Hf O O O Hf Hf O O O O O O O Hf Hf Hf Hf O O Hf Hf O O O O Hf O O Hf Hf O Hf O Hf O O O Hf O O O O O O Hf O O O O O O Be Sc O Be O O Sc O O Sc Sc O O O O Sc Sc O", "tags": "0100101111100111011011101001101010000000011100100110101000010000011011102121121212222122211211122112222222111111122211111211211212121212222212111111111111111111111", "positions_angstrom": [[6.782, 2.084, 7.263], [0.733, 7.527, 12.382], [2.41, 1.189, 8.06], [6.141, 0.869, 5.023], [1.048, 6.021, 11.891], [6.708, 7.78, 6.292], [4.522, 7.533, 11.804], [10.477, 0.704, 11.221], [10.125, 5.183, 9.52], [4.29, 8.046, 13.308], [1.066, 3.111, 14.295], [4.824, 8.987, 5.144], [7.979, 6.825, 6.71], [5.776, 10.084, 15.662], [4.654, 5.874, 9.896], [0.872, 5.912, 10.276], [10.348, 5.186, 7.945], [2.514, 0.413, 9.473], [8.172, 7.391, 9.651], [9.706, 1.882, 7.666], [1.374, 0.878, 10.509], [8.836, 8.316, 10.786], [8.716, 5.864, 9.928], [5.014, 4.557, 7.46], [4.814, 2.151, 10.212], [10.426, 5.354, 6.33], [1.465, 5.712, 5.878], [9.669, 3.644, 11.8], [2.219, 9.366, 9.065], [2.702, 5.34, 8.155], [9.995, 3.688, 10.215], [10.083, 3.88, 5.773], [10.414, 2.103, 12.24], [9.359, 0.531, 8.5], [7.016, 2.098, 5.65], [4.957, 0.007, 5.751], [5.346, 5.989, 5.202], [6.513, 0.741, 8.12], [1.21, 9.049, 7.783], [5.143, 7.518, 5.811], [9.977, 2.309, 6.119], [6.558, 7.504, 9.883], [10.397, 10.078, 12.341], [8.227, 3.534, 12.413], [9.336, 6.486, 5.834], [7.905, 10.429, 8.139], [3.828, 0.854, 10.274], [2.366, 6.455, 7.028], [0.948, 1.643, 5.784], [8.066, 9.699, 14.116], [6.115, 1.416, 9.55], [7.331, 5.355, 6.899], [0.044, 8.274, 14.727], [8.602, 1.874, 5.31], [4.089, 3.377, 9.444], [1.222, 7.476, 7.574], [6.362, 3.542, 5.25], [3.753, 7.246, 6.674], [2.174, 0.802, 6.464], [5.611, 6.67, 10.927], [5.979, 4.816, 6.18], [10.334, 9.829, 8.059], [5.356, 10.391, 7.349], [4.13, 4.898, 8.776], [1.809, 9.721, 6.436], [3.84, 9.615, 13.155], [5.38, 2.724, 13.272], [3.577, 0.885, 5.644], [9.338, 0.814, 10.104], [6.519, 5.851, 11.942], [0.421, 1.698, 13.868], [8.545, 7.534, 8.029], [7.611, 5.527, 21.15], [6.517, 2.196, 16.275], [2.359, 6.646, 21.447], [6.002, 4.006, 14.117], [0.576, 7.002, 17.248], [9.361, 1.395, 21.448], [9.345, 6.759, 19.357], [7.609, 8.054, 20.958], [5.563, 7.678, 14.232], [4.109, 4.063, 22.547], [4.101, 2.806, 20.964], [5.86, 8.019, 22.91], [2.359, 1.398, 21.448], [1.157, 9.715, 18.116], [5.862, 6.645, 21.442], [4.109, 9.312, 22.545], [2.362, 5.212, 22.977], [6.237, 9.134, 18.314], [0.979, 5.242, 15.627], [0.606, 8.053, 20.961], [7.678, 7.79, 18.808], [7.062, 8.456, 15.211], [4.037, 2.964, 18.916], [5.863, 5.211, 22.97], [0.608, 2.804, 20.966], [4.03, 1.917, 16.967], [2.362, 0.467, 17.365], [5.861, 1.395, 21.447], [9.36, 2.768, 22.918], [2.357, 8.02, 22.916], [5.86, 10.459, 22.973], [2.361, 10.461, 22.974], [4.109, 0.28, 21.155], [7.609, 2.803, 20.963], [5.116, 4.232, 17.88], [9.769, 6.69, 15.641], [5.919, 0.532, 17.605], [0.539, 2.756, 18.829], [4.312, 8.155, 18.805], [2.396, 7.056, 19.208], [9.58, 1.419, 19.211], [0.61, 9.308, 22.546], [7.61, 9.308, 22.544], [9.361, 10.458, 22.975], [1.544, 0.601, 13.996], [3.986, 10.051, 18.228], [8.121, 7.464, 16.717], [10.249, 3.555, 15.91], [10.046, 4.085, 17.779], [7.611, 0.278, 21.156], [2.286, 5.81, 17.329], [5.054, 3.531, 16.064], [9.359, 8.017, 22.913], [0.378, 8.124, 18.908], [3.643, 7.406, 16.997], [7.612, 4.061, 22.543], [5.85, 6.875, 19.305], [9.359, 5.21, 22.972], [2.37, 1.636, 19.238], [0.611, 4.06, 22.55], [2.322, 4.201, 18.539], [5.859, 2.771, 22.915], [3.504, 4.902, 15.86], [0.611, 0.277, 21.155], [0.612, 5.525, 21.157], [2.359, 2.77, 22.92], [9.362, 6.644, 21.444], [4.101, 8.055, 20.961], [3.942, 2.661, 14.15], [4.109, 5.529, 21.156], [5.626, 1.632, 19.255], [8.882, 4.818, 15.192], [9.556, 1.771, 14.777], [3.28, 8.243, 15.751], [4.213, 0.449, 14.525], [0.955, 1.99, 16.964], [8.947, 0.246, 18.357], [2.91, 9.765, 15.725], [6.05, 1.321, 13.696], [7.639, 0.978, 15.101], [5.154, 2.769, 11.686], [10.34, 4.98, 12.477], [1.536, 9.06, 13.714], [9.261, 8.42, 12.722], [2.397, 5.396, 12.494], [9.126, 9.26, 18.841], [8.285, 7.07, 14.042], [7.964, 0.354, 17.129], [2.485, 4.494, 14.212], [7.58, 5.144, 13.41], [3.02, 7.581, 14.296]]}, "structure_after_r2SCAN": {"cell_angstrom": [10.5, 10.5, 28.0], "elements": "O O O O Si O O Si Si Si O O Si O O O O Si Si O O O O O Si Si O Si O O O O O Si Si Si O Si Si Si Si O O O O O O Si O O O O O O O O O O Si Si Si O O Si O O Si O O O Si O O O Hf O O Hf O O O Hf O O Hf O Hf Hf O O O O Hf Hf Hf O O O Hf Hf O O O O O O O Hf Hf Hf Hf O O Hf Hf O O O O Hf O O Hf Hf O Hf O Hf O O O Hf O O O O O O Hf O O O O O O Be Sc O Be O O Sc O O Sc Sc O O O O Sc Sc O", "tags": "0100101111100111011011101001101010000000011100100110101000010000011011102121121212222122211211122112222222111111122211111211211212121212222212111111111111111111111", "positions_angstrom": [[6.782, 2.084, 7.263], [0.675, 7.538, 12.343], [2.41, 1.189, 8.06], [6.141, 0.869, 5.023], [0.997, 6.041, 11.846], [6.708, 7.78, 6.292], [4.595, 7.509, 11.79], [10.454, 0.699, 11.199], [10.092, 5.19, 9.505], [4.356, 8.059, 13.271], [1.139, 3.082, 14.18], [4.824, 8.987, 5.144], [7.979, 6.825, 6.71], [5.746, 10.241, 15.444], [4.675, 5.84, 9.903], [0.834, 5.933, 10.237], [10.348, 5.186, 7.945], [2.527, 0.394, 9.46], [8.168, 7.406, 9.641], [9.706, 1.882, 7.666], [1.353, 0.779, 10.485], [8.811, 8.346, 10.77], [8.691, 5.874, 9.915], [5.014, 4.557, 7.46], [4.799, 2.174, 10.166], [10.426, 5.354, 6.33], [1.465, 5.712, 5.878], [9.659, 3.624, 11.749], [2.257, 9.347, 9.038], [2.702, 5.34, 8.155], [9.971, 3.686, 10.168], [10.083, 3.88, 5.773], [10.469, 2.127, 12.158], [9.359, 0.531, 8.5], [7.016, 2.098, 5.65], [4.957, 0.007, 5.751], [5.346, 5.989, 5.202], [6.513, 0.741, 8.12], [1.21, 9.049, 7.783], [5.143, 7.518, 5.811], [9.977, 2.309, 6.119], [6.551, 7.511, 9.826], [10.328, 10.146, 12.384], [8.23, 3.466, 12.379], [9.336, 6.486, 5.834], [7.905, 10.429, 8.139], [3.81, 0.882, 10.287], [2.366, 6.455, 7.028], [0.948, 1.643, 5.784], [8.031, 9.656, 14.135], [6.098, 1.416, 9.536], [7.331, 5.355, 6.899], [0.08, 8.328, 14.682], [8.602, 1.874, 5.31], [4.04, 3.363, 9.384], [1.222, 7.476, 7.574], [6.362, 3.542, 5.25], [3.753, 7.246, 6.674], [2.174, 0.802, 6.464], [5.652, 6.659, 10.888], [5.979, 4.816, 6.18], [10.334, 9.829, 8.059], [5.356, 10.391, 7.349], [4.13, 4.898, 8.776], [1.809, 9.721, 6.436], [3.91, 9.613, 13.042], [5.443, 2.804, 13.152], [3.577, 0.885, 5.644], [9.314, 0.83, 10.095], [6.592, 5.852, 11.878], [0.507, 1.66, 13.756], [8.545, 7.534, 8.029], [7.646, 5.48, 20.986], [6.598, 2.19, 16.177], [2.394, 6.6, 21.283], [6.056, 4.062, 14.035], [0.626, 6.972, 17.108], [9.396, 1.348, 21.284], [9.372, 6.714, 19.188], [7.644, 8.007, 20.794], [5.578, 7.734, 14.285], [4.144, 4.016, 22.383], [4.136, 2.759, 20.8], [5.894, 7.972, 22.746], [2.394, 1.351, 21.284], [1.24, 9.676, 18.022], [5.896, 6.598, 21.278], [4.143, 9.265, 22.381], [2.397, 5.166, 22.813], [6.284, 8.842, 17.56], [1.03, 5.208, 15.48], [0.641, 8.006, 20.797], [7.734, 7.742, 18.63], [7.014, 8.526, 15.377], [4.105, 2.912, 18.767], [5.897, 5.164, 22.806], [0.642, 2.757, 20.802], [4.093, 1.89, 16.818], [2.439, 0.422, 17.253], [5.895, 1.349, 21.283], [9.395, 2.721, 22.754], [2.392, 7.973, 22.752], [5.894, 10.413, 22.809], [2.395, 10.415, 22.81], [4.144, 0.234, 20.99], [7.644, 2.756, 20.798], [5.204, 4.194, 17.776], [9.819, 6.667, 15.498], [5.975, 0.491, 17.396], [0.604, 2.695, 18.67], [4.313, 8.068, 18.606], [2.442, 6.995, 19.057], [9.621, 1.369, 19.021], [0.644, 9.262, 22.381], [7.645, 9.261, 22.379], [9.395, 10.411, 22.811], [1.692, 0.615, 13.829], [4.114, 9.984, 18.115], [8.253, 7.349, 16.624], [10.307, 3.524, 15.771], [10.16, 4.061, 17.641], [7.645, 0.232, 20.992], [2.294, 5.738, 17.186], [5.134, 3.525, 15.955], [9.394, 7.97, 22.749], [0.41, 8.083, 18.752], [3.614, 7.347, 16.832], [7.646, 4.015, 22.379], [5.889, 6.912, 19.163], [9.394, 5.164, 22.808], [2.437, 1.573, 19.092], [0.645, 4.013, 22.386], [2.39, 4.132, 18.405], [5.894, 2.724, 22.751], [3.547, 4.85, 15.765], [0.645, 0.23, 20.991], [0.647, 5.479, 20.992], [2.393, 2.723, 22.756], [9.397, 6.598, 21.279], [4.136, 8.009, 20.796], [4.0, 2.709, 14.017], [4.144, 5.482, 20.991], [5.68, 1.549, 19.089], [8.925, 4.764, 15.092], [9.645, 1.715, 14.665], [3.296, 8.222, 15.614], [4.182, 0.512, 14.346], [1.041, 1.92, 16.818], [9.001, 0.201, 18.166], [2.953, 9.745, 15.606], [6.11, 1.393, 13.517], [7.654, 1.004, 14.888], [5.178, 2.885, 11.58], [10.281, 4.992, 12.422], [1.545, 9.048, 13.62], [9.187, 8.458, 12.736], [2.356, 5.411, 12.408], [9.15, 9.227, 18.682], [8.334, 7.056, 13.992], [8.0, 0.259, 16.945], [2.548, 4.475, 14.093], [7.672, 5.164, 13.344], [3.038, 7.576, 14.174]]}, "run_times": ["melt and quench of 2 cells with the learned potential PET-MAD, 64 runs (163 atoms): 2,626 to 5,977 s each on 4 vCPUs (AMD EPYC, Intel Xeon).", "r²SCAN relaxation, 128 runs (163 atoms): 97 to 1,027 s each on 16 vCPUs (AMD EPYC, Intel Xeon).", "HSE06 single point, 4 runs (163 atoms): 608 to 987 s each on 16 vCPUs (AMD EPYC, Intel Xeon)."]}